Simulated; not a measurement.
{"film": "amorphous InGaZnO₄", "defect": "one added H", "series": "Added H atoms in amorphous InGaZnO₄, from site to site", "method": "Plane-wave PAW DFT in our DFT code, at the one k-point (¼, ¼, ¼) and at the film's own fixed lattice. r²SCAN found the structures, with the middle of a smooth cutoff at 330 eV in the searches and then at 540 eV. HSE06, DD-PBE0 and HISS are single points at those structures, at 510 eV. DD-PBE0 has 1/ε∞ = 0.276 of exact exchange, by the film's calculated ε∞, and HISS is a double range-separated hybrid. An even number of electrons was relaxed without spin, and then tested for a lower magnetic state in r²SCAN, but in the hybrids only at saddles with a narrow gap. \"HSE06, relaxed\" is no single point, but has each structure converged again in HSE06. At each charge DFT relaxed starting structures about the site, and for a full shell that stayed there a learned potential proposed more. The lowest form at the site was taken, which needn't be the lowest in the cell. Where hops were searched, it then settled, step by step, into any lower minimum that it reaches with its electrons kept, either over less than 0.2 eV or, if that minimum is no hop away, by a way no higher than its lowest hop. Values are for the settled form unless they say otherwise. H was searched throughout one sphere, of radius 3.5 Å about an O, so its forms lie at different places. At +1 it's a hydroxyl. At −1 it was searched as H⁻ on metal, and separately as a hydroxyl beside two electrons that metals trap within 4.2 Å of the H, and a level takes the lower of those in each method unless it says otherwise. That second search mostly began by drawing two metals together as the O between them made way. It had no learned potential, hops or settling, so how fast its form arises is unknown, and charge 0 wasn't started from it. A hop moves an O or H by over 1.5 Å to another site, or changes what an H is bonded to. It keeps any trapped electrons at every minimum and saddle on its way, and in r²SCAN has a barrier back of at least 0.15 eV. Its barrier is r²SCAN's highest saddle over the start, with no zero-point energy or correction for images. Where it has several, those within 0.1 eV of that one were tested too, and some lower ones, as where its prefactor is large. Its rate adds the waiting time over any of them that lengthens the wait by a quarter or more in some method. An untested one may still be the slowest. A rate is along that one way, and counts no time in any minimum but the start. A hop's end may fall further. A single hop may be undone, so these aren't the activation energies of diffusion. Climbing-image nudged elastic bands (NEBs) ran towards the likeliest neighbouring minima. A saddle was sought at each hump, and any that converged was relaxed down both sides, until saddles, or NEBs with no hump, joined the two ends, or a few rounds had run. The lowest hops found are given, with each sort of end in turn. Rates are from harmonic transition-state theory with quantum modes and no thermal expansion, times Skodje and Truhlar's tunnelling factor for a parabolic barrier. A prefactor is one saddle's rate divided by exp(−barrier/kT), so it includes the zero-point energy, which the barrier leaves out. Every method's rate has r²SCAN's prefactor, in which any other mode within 15 cm⁻¹ of zero counts as 15. The modes are the whole cell's, at the lower cutoff. Structures and charges are r²SCAN's. In, Ga and Zn count as bonded to O within 2.65, 2.35 and 2.5 Å, and to H within 2.45, 2.2 and 2.25. A bond to O is broken or made if it passes that by 0.15 Å on both sides. Coordinates are in Å from the O, the vacant site, the H or the middle of two H.", "film's_making": "The film is modelled by 8 cubic, periodic and stoichiometric cells of 168 atoms, with no surface and no hydrogen of their own. A learned potential cooled each from a melt, at 10 K/ps from 1,900 to 700 K, at no pressure. r²SCAN relaxed the cells to zero pressure, though a cube keeps a shear stress of about 1 GPa, and aged them: it put a vacancy (neutral, and +2) or a proton at each O, or a hydride beside each metal atom, relaxed, undid that and relaxed again, and kept any form that was over 0.04 eV lower with no O–O or metal–metal bond. A wider search can still find lower ones. A sputtered or ALD film isn't made so, and its structure may differ.", "known_errors": "At 34 sites r²SCAN's search was repeated with twice the effort and another seed. Of their 50 lowest barriers, 37 stayed within 0.05 eV. The rest moved by a median of 24%, and three several-fold, mostly as the defect began in another form. At the full cutoff and with opposite finite differences, 12 hops' r²SCAN prefactors moved by 0.08 of a decade (root mean square; 20%), but the harmonic approximation itself wasn't tested. Converged again in cells eight times as large, in r²SCAN at the lower cutoff, 61 barriers moved by 0.10 eV (root mean square; 12% of their mean), and most where the defect rearranges the film widely. Nine more had saddles whose filled level lay over r²SCAN's conduction edge or within 0.3 eV of it, and at least four of those ionised. Even with their electrons kept at the defect, the nine fell by 25% on average (17% in HSE06 at those structures), and two by over 75%. At the same structures, 31 r²SCAN barriers differed in VASP by 0.05 eV (root mean square; 6%). Against the RPA at the same structures, 36 barriers of defects with H were on average 12% lower in r²SCAN, and 7 to 8% in HSE06 and DD-PBE0, while HISS's scattered by 12%. For 24 of bare vacancies, the root mean square difference was 5% in HSE06 and DD-PBE0, 10% in r²SCAN and 14% in HISS. ", "lab_check": "We found no measurement of single hops in a film, or of H⁻'s, so only H⁺'s long-range diffusion was tested. For H⁺ in crystalline In₂O₃, HSE06's diffusivity at 450 °C was 6 times the measured one, within our bar of 30 times, but its activation energy was 44% (0.21 eV) too high, which misses our bar of 25%. In amorphous InGaZnO₄, HSE06's diffusivity (a geometric mean of eight cells) was off from four measured ones by a factor of 12 (from the logarithms' root mean square), within the bar of 30, being about 12 times too low at 100 °C and 19 times too high at 400. Its activation energy was 54% (0.44 eV) over the slope through those four, which misses the bar of 25%, and the other methods' were 46 to 68% over. The search was widened after the first comparison, in which HSE06 had a factor of 14 and 61%. The four are from one study, by way of a later paper's figure, of films rich in H whose ratio we took to be 1:1:1, and don't lie on one line: deuterium's slope up to 200 °C is 0.89 eV, and H's from 300 °C is 1.29. In crystalline ZnO, where we set no bar as measured slopes disagree, HSE06's diffusivity at 300 °C was about 85 times two measured ones, which traps may lower. Models of films' anneals and transistors' drift that were built on like calculations have missed their tests against measurements.", "cell": {"atoms": "In24 Ga24 Zn24 O96", "side_Å": 12.93, "film's_density_g/cm³": 5.84}, "site": "cell 1, site 98, an O that was chosen at random, apart from its cell's others", "charges": [{"charge": "+1", "start": {"hydrogen_is": "a hydroxyl", "hydrogen": [{"nearest_O_Å": 0.979, "next_O_Å": 1.97, "between_those_O_Å": 2.92, "nearest_O's_metals": "In at 2.13 Å (5 O), In at 2.19 Å (6 O)", "Bader_charge_e": 0.58}]}, "search": "14 relaxations at neighbouring places, 37 NEBs and 46 saddles", "hops": [{"hop": "the proton moves to another O", "saddles_on_the_way": 2, "at_the_highest": "H turns on its O", "H_moves_Å": [3.19], "film's_change": {"furthest_move": "Zn by 0.97 Å", "move_over_0.5_Å": "2 Zn and 1 O", "bonds_broken": "2 Zn–O", "bonds_made": "2 Zn–O"}, "saddle": {"its_unstable_mode_moves_most": "H", "hydrogen": [{"nearest_O_Å": 0.979, "next_O_Å": 1.69, "between_those_O_Å": 2.6, "nearest_O's_metals": "Zn at 1.95 Å (4 O), In at 2.11 Å (5 O)", "Bader_charge_e": 0.58}], "atoms_within_3.5_Å_of_the_moving_H_xyz": "H 0.00 0.00 0.00; O -0.74 0.16 -0.62; O 0.79 0.27 1.47; In -0.47 -1.38 1.63; In 0.35 1.87 -1.17; Zn 2.23 -0.57 0.30; O 1.06 -2.18 0.18; O 2.18 0.84 -1.05; Zn -1.36 -0.64 -2.29; O -1.56 2.74 -0.49; Zn -2.97 1.46 -0.36; O -2.02 -2.58 0.86; O -0.61 -2.38 -2.47", "imaginary_wavenumber_cm⁻¹": 399}, "end": {"hydrogen_is": "a hydroxyl", "hydrogen": [{"nearest_O_Å": 0.978, "next_O_Å": 1.82, "between_those_O_Å": 2.63, "nearest_O's_metals": "Zn at 1.95 Å (4 O), In at 2.11 Å (6 O), In at 2.41 Å (6 O)", "Bader_charge_e": 0.6}]}, "end_over_the_start_eV": {"r²SCAN": -0.01, "HSE06": -0.01, "DD-PBE0": -0.02, "HISS": -0.02, "HSE06, relaxed": -0.03}, "barrier_eV": {"r²SCAN": 0.76, "HSE06": 0.64, "DD-PBE0": 0.62, "HISS": 0.52, "HSE06, relaxed": 0.63}, "barrier's_range_across_methods": {"eV": 0.24, "percent_of_their_mean": 38}, "zero-point_change_eV": 0.02, "rates": {"100 °C": {"prefactor_THz": 3.9, "log10_of_the_rate_per_second": {"r²SCAN": 2.4, "HSE06": 3.9, "DD-PBE0": 4.3, "HISS": 5.6, "HSE06, relaxed": 4.0}, "range_in_decades": 3.2, "H's_rate_over_D's": 1.5}, "250 °C": {"prefactor_THz": 4.4, "log10_of_the_rate_per_second": {"r²SCAN": 5.3, "HSE06": 6.5, "DD-PBE0": 6.7, "HISS": 7.7, "HSE06, relaxed": 6.5}, "range_in_decades": 2.3, "H's_rate_over_D's": 1.4}, "400 °C": {"prefactor_THz": 4.6, "log10_of_the_rate_per_second": {"r²SCAN": 7.0, "HSE06": 7.9, "DD-PBE0": 8.0, "HISS": 8.8, "HSE06, relaxed": 7.9}, "range_in_decades": 1.8, "H's_rate_over_D's": 1.4}}}, {"hop": "the proton moves to another O", "saddles_on_the_way": 1, "H_moves_Å": [2.4], "film's_change": {"furthest_move": "Zn by 0.71 Å", "move_over_0.5_Å": "1 Zn", "bonds_broken": "1 Zn–O", "bonds_made": "1 In–O and 1 Zn–O"}, "saddle": {"its_unstable_mode_moves_most": "H", "hydrogen": [{"nearest_O_Å": 1.22, "next_O_Å": 1.27, "between_those_O_Å": 2.41, "nearest_O's_metals": "Zn at 1.98 Å (4 O), In at 2.13 Å (5 O), In at 2.24 Å (5 O)", "Bader_charge_e": 0.59}], "atoms_within_3.5_Å_of_the_moving_H_xyz": "H 0.00 0.00 0.00; O 0.73 0.88 0.43; O -1.08 -0.67 0.03; In -0.98 0.45 1.83; Zn 0.15 -2.11 -1.32; O -0.09 -0.62 -2.54; Zn 0.36 2.53 -0.60; In -1.90 0.31 -2.06; In 2.72 0.34 0.98; O -1.17 2.25 -1.72; O 1.78 -0.97 2.34; O 1.29 -2.87 0.12; O -2.43 1.97 1.20", "imaginary_wavenumber_cm⁻¹": 1194}, "end": {"hydrogen_is": "a hydroxyl", "hydrogen": [{"nearest_O_Å": 0.99, "next_O_Å": 1.93, "between_those_O_Å": 2.91, "nearest_O's_metals": "Zn at 2.06 Å (4 O), In at 2.19 Å (5 O), In at 2.30 Å (5 O)", "Bader_charge_e": 0.6}]}, "end_over_the_start_eV": {"r²SCAN": 0.26, "HSE06": 0.35, "DD-PBE0": 0.37, "HISS": 0.48, "HSE06, relaxed": 0.35}, "barrier_eV": {"r²SCAN": 0.79, "HSE06": 0.88, "DD-PBE0": 0.91, "HISS": 1.04, "HSE06, relaxed": 0.88}, "barrier's_range_across_methods": {"eV": 0.25, "percent_of_their_mean": 28}, "zero-point_change_eV": -0.15, "rates": {"100 °C": {"prefactor_THz": 1500.0, "log10_of_the_rate_per_second": {"r²SCAN": 4.5, "HSE06": 3.3, "DD-PBE0": 2.9, "HISS": 1.1, "HSE06, relaxed": 3.3}, "range_in_decades": 3.4, "H's_rate_over_D's": 6.6}, "250 °C": {"prefactor_THz": 280.0, "log10_of_the_rate_per_second": {"r²SCAN": 6.8, "HSE06": 6.0, "DD-PBE0": 5.7, "HISS": 4.4, "HSE06, relaxed": 6.0}, "range_in_decades": 2.4, "H's_rate_over_D's": 3.4}, "400 °C": {"prefactor_THz": 130.0, "log10_of_the_rate_per_second": {"r²SCAN": 8.2, "HSE06": 7.5, "DD-PBE0": 7.3, "HISS": 6.3, "HSE06, relaxed": 7.5}, "range_in_decades": 1.9, "H's_rate_over_D's": 2.6}}}, {"hop": "the proton moves to another O", "saddles_on_the_way": 2, "at_the_highest": "H turns on its O", "H_moves_Å": [2.88], "film's_change": {"furthest_move": "Zn by 0.79 Å", "move_over_0.5_Å": "2 Zn", "bonds_broken": "2 Zn–O", "bonds_made": "1 In–O, 1 Ga–O and 2 Zn–O"}, "saddle": {"its_unstable_mode_moves_most": "H", "hydrogen": [{"nearest_O_Å": 0.974, "next_O_Å": 2.04, "between_those_O_Å": 2.91, "nearest_O's_metals": "Ga at 1.94 Å (5 O), In at 2.18 Å (6 O)", "Bader_charge_e": 0.58}], "atoms_within_3.5_Å_of_the_moving_H_xyz": "H 0.00 0.00 0.00; O -0.25 0.02 0.94; O -0.61 0.15 -1.94; In -0.26 1.98 -1.19; O 2.36 0.27 -0.23; In -0.78 -2.08 1.10; Ga -1.71 1.16 1.52; O 1.28 -2.50 0.47; Ga 2.36 -1.52 -0.64; O -0.55 2.77 0.73; O -1.15 -2.65 -0.96; O -2.49 -0.68 1.96; In 2.85 0.83 1.70; O 1.88 -1.63 -2.38; In -2.17 -1.24 -2.38", "imaginary_wavenumber_cm⁻¹": 328}, "end": {"hydrogen_is": "a hydroxyl", "hydrogen": [{"nearest_O_Å": 0.978, "next_O_Å": 1.89, "between_those_O_Å": 2.77, "nearest_O's_metals": "Ga at 2.01 Å (5 O), In at 2.27 Å (6 O), In at 2.32 Å (5 O)", "Bader_charge_e": 0.6}]}, "end_over_the_start_eV": {"r²SCAN": 0.26, "HSE06": 0.37, "DD-PBE0": 0.39, "HISS": 0.51, "HSE06, relaxed": 0.36}, "barrier_eV": {"r²SCAN": 0.86, "HSE06": 0.91, "DD-PBE0": 0.92, "HISS": 1.01, "HSE06, relaxed": 0.9}, "barrier's_range_across_methods": {"eV": 0.16, "percent_of_their_mean": 17}, "zero-point_change_eV": -0.05, "rates": {"100 °C": {"prefactor_THz": 56.0, "log10_of_the_rate_per_second": {"r²SCAN": 2.2, "HSE06": 1.5, "DD-PBE0": 1.3, "HISS": 0.1, "HSE06, relaxed": 1.6}, "range_in_decades": 2.1, "H's_rate_over_D's": 1.3}, "250 °C": {"prefactor_THz": 47.0, "log10_of_the_rate_per_second": {"r²SCAN": 5.4, "HSE06": 5.0, "DD-PBE0": 4.8, "HISS": 3.9, "HSE06, relaxed": 5.0}, "range_in_decades": 1.5, "H's_rate_over_D's": 1.3}, "400 °C": {"prefactor_THz": 44.0, "log10_of_the_rate_per_second": {"r²SCAN": 7.2, "HSE06": 6.9, "DD-PBE0": 6.7, "HISS": 6.1, "HSE06, relaxed": 6.9}, "range_in_decades": 1.2, "H's_rate_over_D's": 1.3}}}]}, {"charge": "−1", "start": {"hydrogen_is": "H on metal", "hydrogen": [{"nearest_O_Å": 2.459, "its_metals": "Ga at 1.54 Å (4 O)", "Bader_charge_e": -0.38}]}, "search": "22 relaxations at neighbouring places, 15 NEBs and 20 saddles", "ionising": "It can give electrons to the conduction band, as it becomes a hydroxyl. In r²SCAN the lowest such way found has its top 0.68 eV over the start. That is only an upper bound, and has no rate, since the band lies well over its true edge at this k-point.", "hops": [{"hop": "H moves among the metals", "saddles_on_the_way": 3, "H_moves_Å": [3.76], "film's_change": {"furthest_move": "O by 1.17 Å", "move_over_0.5_Å": "4 O, 1 Zn and 1 Ga", "bonds_broken": "2 In–O, 2 Ga–O and 1 Zn–O", "bonds_made": "1 Ga–O"}, "saddle": {"its_unstable_mode_moves_most": "H", "hydrogen": [{"nearest_O_Å": 2.432, "its_metals": "Ga at 1.86 Å (4 O), Ga at 2.14 Å (4 O)", "Bader_charge_e": -0.53}], "atoms_within_3.5_Å_of_the_moving_H_xyz": "H 0.00 0.00 0.00; Ga 1.69 0.76 0.18; Ga 0.80 -1.96 0.29; O 1.54 0.90 -1.65; Ga -1.96 1.56 0.06; O 2.17 -0.87 1.02; O -0.87 -2.22 0.93; Zn 0.68 -0.66 -2.38; O 1.07 1.72 1.67; O -1.98 0.80 1.82; O -2.81 -0.19 -0.59; O 1.59 -2.12 -1.41; Zn -0.32 1.07 2.83; O -1.47 2.19 -1.62; O -0.94 -1.92 -2.30; Zn 0.36 2.33 -2.08; In -2.59 -1.20 1.43", "imaginary_wavenumber_cm⁻¹": 228}, "end": {"hydrogen_is": "H on metal", "hydrogen": [{"nearest_O_Å": 2.503, "its_metals": "Ga at 1.57 Å (3 O)", "Bader_charge_e": -0.4}]}, "end_over_the_start_eV": {"r²SCAN": 0.28, "HSE06": 0.34, "DD-PBE0": 0.36, "HISS": 0.44}, "barrier_eV": {"r²SCAN": 0.63, "HSE06": 0.65, "DD-PBE0": 0.67, "HISS": 0.77}, "barrier's_range_across_methods": {"eV": 0.15, "percent_of_their_mean": 21}, "zero-point_change_eV": -0.07, "rates": {"100 °C": {"prefactor_THz": 12.0, "log10_of_the_rate_per_second": {"r²SCAN": 4.6, "HSE06": 4.3, "DD-PBE0": 4.0, "HISS": 2.6}, "range_in_decades": 2.0, "H's_rate_over_D's": 1.8}, "250 °C": {"prefactor_THz": 6.8, "log10_of_the_rate_per_second": {"r²SCAN": 6.8, "HSE06": 6.5, "DD-PBE0": 6.4, "HISS": 5.4}, "range_in_decades": 1.4, "H's_rate_over_D's": 1.5}, "400 °C": {"prefactor_THz": 5.2, "log10_of_the_rate_per_second": {"r²SCAN": 8.0, "HSE06": 7.8, "DD-PBE0": 7.7, "HISS": 6.9}, "range_in_decades": 1.1, "H's_rate_over_D's": 1.4}}}], "notes": ["At the start, relaxing in HSE06 led to another structure, with a move of 0.8 Å, so that has no value."]}], "note_on_the_runs": "A run of rough relaxations has up to four, with the time of all and the steps of the longest.", "run_times": ["rough r²SCAN relaxations of a search, in our DFT code (169 atoms): 401 s on 4 vCPUs (AMD EPYC).", "rough r²SCAN relaxations of a search, in our DFT code, 9 runs (169 atoms): 76 to 309 s each on 8 vCPUs (AMD EPYC).", "rough r²SCAN bands, with their saddles and descents, in our DFT code, 52 runs (169 atoms): 91 to 1,403 s each on 8 vCPUs (AMD EPYC).", "r²SCAN saddle search and single point, in our DFT code, 5 runs (169 atoms): 186 to 302 s each on 8 vCPUs (AMD EPYC).", "single points in HSE06, DD-PBE0, HISS, with the search for lower states, in our DFT code, 8 runs (169 atoms): 38 to 77 s each on one H200.", "HSE06 saddle search and single point, in our DFT code, 3 runs (169 atoms): 26 to 30 s each on one H200.", "r²SCAN relaxation and single point, in our DFT code, 4 runs (169 atoms): 217 to 268 s each on 8 vCPUs (AMD EPYC).", "HSE06 relaxation and single point, in our DFT code, 4 runs (169 atoms): 20 to 26 s each on one H200.", "the whole cell's rough r²SCAN force constants, by finite differences, in our DFT code, 6 runs (169 atoms): 163 to 233 s each on one H200.", "HSE06 saddle search and single point, in our DFT code (169 atoms): 32 s on one H100.", "the whole cell's rough r²SCAN force constants, by finite differences, in our DFT code (169 atoms): 203 s on one H100.", "single points in r²SCAN, HSE06, DD-PBE0, HISS, with the search for lower states, in our DFT code, 2 runs (169 atoms): 41 to 45 s each on one H100."]}